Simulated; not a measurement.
{"subject": "Segregation of Ti in place of Ir to the coincidence interface of IrAl(110) with O-terminated α-quartz SiO2(0001)", "series": ["Guests in place of Ir at the coincidence interface of IrAl(110) with O-terminated α-quartz SiO2(0001), in which the guest changes", "Ti in place of Ir at the interfaces of IrAl (CsCl type), in which the other material or the faces that meet changes"], "method": "Plane-wave PAW r²SCAN, at a cutoff of 570 eV, with no spin–orbit coupling, zero-point energy or entropy. The periodic cell has 228 sites and one guest for every 1.27 nm² of the interface, 8.5 Å from its images. Its size is fixed, and its second interface, whose atoms are held, is 12.9 Å away across the IrAl. The learned potential PET-MAD proposed forms at the interface from 61 starts. r²SCAN relaxed 4 of those forms, mostly the likeliest to be lowest. The perfect crystal, in a cell of 128 sites, was searched likewise. Throughout, the perfect crystal included, the guest replaces one Ir atom. It may prefer another sort of site, which isn't compared here. A guest beside a vacancy wasn't tried, and a large one may lie lower there. Nor was it tried on the sites of the SiO2 or inside that, where it may lie lower. Relaxations ran to 0.015 eV/Å, looser than the program's default, on 3 k-points with a Gaussian smearing of 0.25 eV. Each energy is a single point on 19 k-points, at a smearing of 0.15 eV, with a search for lower electronic states, extrapolated to no smearing. In those the program solves a few k-points and interpolates to the rest, which isn't its default, and the search's trials take a coarser mesh. The other cells' meshes are about as dense. The other methods are such single points on r²SCAN's lowest structures, scaled to their own volume of IrAl: PBEsol (510 eV, lengths × 0.9984) and RPBE (510 eV, lengths × 1.0128). Neighbours are an element's atoms up to 1.25 times as far as its nearest. A segregation energy is a form's energy less that of the guest's lowest form in the perfect crystal, so a negative one means that the interface binds it. Whether the guest would dissolve or precipitate isn't tested.", "known_errors": "In our tests on 6 cases at interfaces, twice the area moved the lowest segregation energy by 0.04 eV on average (8% of the mean size, and at most 0.11 eV), and the change in the work of separation by 0.07 eV on average (8% of the mean size, and at most 0.18 eV). Harder searches on other potentials found a form over 0.05 eV lower, in the bulk or at the interface, in none of 20 random cases, and on the faces in 4 of 20. None of those tests had a compound wire or SiO2. Perfect IrAl is barely stable against vacancies, and in r²SCAN slightly unstable. ", "lab_check": "Too few measurements could be compared to pass or fail our segregation energies at interfaces. Against the only one, a loosely measured enthalpy at Al's interface with Al₂O₃, r²SCAN bound the guest too weakly, by 57% of the measured size.", "clean_interface": {"method": "r²SCAN", "surface_cells_of_wire_and_partner": [10, 6], "angle_between_their_shortest_lattice_vectors_deg": 0.0, "wire_strain_percent": 0, "partner_principal_strains_percent": [1.4, -0.6], "wire_thickness_A": 12.9, "partner_thickness_A": 11.5, "wire_atoms_in_a_full_layer": 20, "wire_atoms_added_at_the_interface": 6, "wires_outer_layers": [{"atoms": 6, "spacing_from_the_partners_first_layer_A": 0.51}, {"atoms": 20, "spacing_from_the_partners_first_layer_A": 2.4}], "pairs_across_the_interface": {"Al-O": {"shortest_A": 1.7, "within_2.24_A": {"pairs_per_nm2": 14.2, "mean_A": 1.84}}, "Al-Si": {"shortest_A": 3.0}, "Ir-O": {"shortest_A": 3.05}, "Ir-Si": {"shortest_A": 4.02}}, "work_of_separation_J_m2": 6.38, "parted_face": "The faces keep the interface's own arrangement or number of atoms, so they aren't both perfect.", "work_of_adhesion_against_a_perfect_face_J_m2": 5.23, "work_of_parting_one_layer_within_the_wire_J_m2": 3.75, "bonds_that_the_partners_bare_face_formed_A": {"O-O": [1.61, 1.61, 1.61, 1.61, 1.62, 1.62]}, "partner": "Every layer of it has distorted, by 0.19 to 1.0 Å.", "found_by": "learned potentials' searches over translations and the number of the wire's formula units, with the lowest forms relaxed in r²SCAN. The orientation and termination were chosen, and the interface was kept sharp.", "antisites": "The clean interface already has Ir on sites of the crystal's Al (1.3 to 1.4 Å from the plane). Sites here are named by their atoms in the clean cell. So a guest or vacancy in such an atom's place is really on the other sublattice, and its binding includes that antisite's removal, while the other element in its place restores the crystal's order."}, "doubts": ["Some of these results are doubtful; see the notes after them."], "in_the_perfect_crystal": [{"form": "in place of Ir", "r²SCAN": {"site_without_the_guest": {"neighbours": "8 Al at a mean 2.59 Å and 6 Ir at a mean 2.99 Å", "Voronoi_volume_A3": 13.4}, "guest_to_neighbours_A": {"Al": [2.62, 2.62, 2.62, 2.62, 2.62, 2.62, 2.62, 2.62], "Ir": [3.0, 3.0, 3.0, 3.0, 3.0, 3.0]}, "guest_Voronoi_volume_A3": 13.7, "largest_move_of_the_host_A": 0.03, "guest_Bader_charge_e": 0.8, "guest_Hirshfeld_moment_muB": 1.53}, "PBEsol": {"guest_Hirshfeld_moment_muB": 1.28}, "RPBE": {"guest_Hirshfeld_moment_muB": 1.36}}], "at_the_interface": [{"form": "in place of Ir, 1.3 Å from the plane", "such_places_per_nm2": 0.79, "r²SCAN": {"site_without_the_guest": {"neighbours": "2 Al at a mean 2.51 Å, 7 Ir at a mean 2.73 Å and 2 O at a mean 3.41 Å", "Voronoi_volume_A3": 15.0}, "guest_to_neighbours_A": {"Ir": [2.62, 2.65, 2.68, 2.73, 2.75, 2.8, 2.87], "O": [2.8], "Al": [3.02, 3.07, 3.21, 3.21]}, "guest_Voronoi_volume_A3": 17.5, "largest_move_of_the_host_A": 2.15, "guest_Bader_charge_e": 1.64, "guest_Hirshfeld_moment_muB": 0.0, "segregation_energy_eV": -4.49}, "PBEsol": {"guest_Hirshfeld_moment_muB": 0.0}, "RPBE": {"guest_Hirshfeld_moment_muB": 0.0}}, {"form": "in place of Ir, 1.4 Å from the plane (the roomiest site)", "such_places_per_nm2": 0.79, "r²SCAN": {"site_without_the_guest": {"neighbours": "6 Ir at a mean 2.70 Å, 5 Al at a mean 2.92 Å and 4 O at a mean 3.81 Å", "Voronoi_volume_A3": 17.8}, "guest_to_neighbours_A": {"Ir": [2.57, 2.58, 2.61, 2.65, 2.65, 2.69], "Al": [2.97, 2.98, 3.03, 3.03, 3.04]}, "guest_Voronoi_volume_A3": 18.1, "largest_move_of_the_host_A": 0.22, "guest_Bader_charge_e": 1.57, "guest_Hirshfeld_moment_muB": 0.0, "segregation_energy_eV": -4.44}}, {"form": "in place of Ir, 1.3 Å from the plane", "such_places_per_nm2": 0.79, "r²SCAN": {"site_without_the_guest": {"neighbours": "7 Ir at a mean 2.74 Å, 5 Al at a mean 3.06 Å and 3 O at a mean 3.69 Å", "Voronoi_volume_A3": 17.7}, "guest_to_neighbours_A": {"Ir": [2.58, 2.66, 2.66, 2.7, 2.75, 2.77, 2.77], "Al": [3.01, 3.01, 3.05, 3.19, 3.35]}, "guest_Voronoi_volume_A3": 18.0, "largest_move_of_the_host_A": 0.21, "guest_Bader_charge_e": 1.6, "guest_Hirshfeld_moment_muB": 0.01, "segregation_energy_eV": -4.39}}, {"form": "off its site, 0.6 Å from the plane, towards the SiO2, with one Ir site left empty 3.2 Å away", "such_places_per_nm2": 0.79, "r²SCAN": {"site_without_the_guest": {"neighbours": "6 Al at a mean 2.61 Å, 5 Ir at a mean 2.92 Å and 3 O at a mean 3.74 Å", "Voronoi_volume_A3": 16.1}, "guest_off_that_site_A": 3.25, "guest_to_neighbours_A": {"O": [1.94, 2.19], "Ir": [2.29, 2.51]}, "guest_Voronoi_volume_A3": 16.1, "largest_move_of_the_host_A": 0.69, "guest_Bader_charge_e": 1.71, "guest_Hirshfeld_moment_muB": 0.0, "segregation_energy_eV": -3.07}}], "lowest_form": {"segregation_energy_eV": {"r²SCAN": -4.49, "PBEsol": -4.26, "RPBE": -4.25}, "agreement": "The methods agree on the sign. In r²SCAN, PBEsol and RPBE the interface binds the guest. They span 0.24 eV, or 5% of the largest."}, "cohesion": {"method": "The cell is parted between its two materials by 13 Å of vacuum, with a dipole correction, and relaxed. The change in the work of separation is the guest's energy on the faces less that in its lowest form at the interface (Rice and Wang's measure), so a positive one strengthens it and a negative one embrittles it. This is ideal brittle parting, with no plasticity, and it matters only as far as the guest gathers there. r²SCAN relaxed 3 of the potential's forms on the faces. The two materials stay joined at the cell's second interface.", "lab_check": "This sort missed its lab check, of the sign of a guest's effect on adhesion. With the guest in the lowest form that counted on either face, r²SCAN (in some cases r²SCAN+rVV10) had the right sign in 12 of 13 cases where it lowers a measured adhesion, and in 6 of 11 where it raises one (3 of 11 before we found values on oxides' faces unsound, and stopped counting them). With the guest kept on the wire's face those were 9 of 13 and 9 of 11. Most of the measurements are loose, and a bare face can be far more reactive than a real one.", "doubts": ["The bare oxygen-rich face is far more reactive than a real one, and the lowest way of pairing its oxygens wasn't searched for.", "Some of these results are doubtful; see the notes after them."], "with_the_guest_on_the_face_of_the_wire": {"form": "in place of Ir, 2.0 Å beneath the outermost plane of the face of IrAl, though open to the vacuum", "r²SCAN": {"site_without_the_guest": {"neighbours": "3 Al at a mean 2.66 Å and 6 Ir at a mean 2.74 Å"}, "guest_to_neighbours_A": {"Ir": [2.57, 2.59, 2.65, 2.67, 2.68, 2.69], "Al": [2.87, 2.94, 3.0, 3.04, 3.1]}, "largest_move_of_the_host_A": 0.49, "guest_Bader_charge_e": 1.57, "guest_Hirshfeld_moment_muB": 0.01, "change_in_work_function_eV": -0.03, "segregation_energy_eV": -3.65}, "PBEsol": {"guest_Hirshfeld_moment_muB": 0.0}, "RPBE": {"guest_Hirshfeld_moment_muB": 0.0}, "change_in_work_of_separation_eV_per_guest": {"r²SCAN": 0.84, "PBEsol": 0.71, "RPBE": 0.9}, "at_this_coverage": {"r²SCAN": {"J_m2": 0.11, "percent_of_the_clean_work": 1.7}}, "agreement": "The methods agree on the sign. In r²SCAN, PBEsol and RPBE it raises the work of this parting, which may not be the easiest. They span 0.19 eV, or 21% of the largest."}, "with_the_guest_on_the_face_of_the_other_material": "No value is given. That parting may be the easier one.", "notes_on_the_results": {"doubts": ["The clean IrAl parts more easily within itself, so this isn't where the joint would break, and its own atoms may also gain by staying on the other face.", "So its faces are metastable, and the value of a guest that disturbs them is unsure by up to about 1.8 eV."]}}, "structure": {"about": "The lowest form at the interface, relaxed in r²SCAN, in Å, from the guest outwards. The interface is normal to z.", "cell": [[0.0, 8.467, 0.0], [-14.968, 0.0, 0.0], [-0.551, -0.964, 24.381]], "atoms": "Ti 0.00 0.00 0.00; Ir 1.75 -1.93 -0.35; Ir -1.31 0.14 -2.30; Ir -1.38 -2.28 -0.26; Ir -2.73 0.08 0.01; Ir 1.72 2.13 -0.26; O -0.80 0.36 2.66; Ir -1.33 2.45 -0.27; Ir 1.66 0.11 -2.34; Al -1.12 1.94 2.02; Al 0.18 -2.02 -2.30; Al 3.18 0.08 0.40; Al 0.23 2.25 -2.28; Al -2.93 -1.92 1.74; Al 2.21 -2.67 1.95; O 3.35 0.63 2.23; Al -2.79 -2.03 -2.32; Al 0.44 -4.12 0.43; O 2.19 -1.51 3.22; Si -1.85 -0.09 3.83; Al -2.80 2.25 -2.34; Al 0.22 0.11 -4.40; Al 3.23 -1.99 -2.35; O 0.79 -3.75 2.30; O -2.81 -1.24 3.29; Al 3.16 2.22 -2.33; O -0.90 3.06 3.29; Si 2.88 -0.13 3.64; Al 3.64 2.42 1.82; Ir -4.32 -2.07 -0.36; Ir -4.33 2.18 -0.30; O 1.93 0.95 4.37; Ir -4.26 0.11 -2.37; Ir -1.28 -4.14 -2.40; Ir 1.73 -4.10 -2.35; Ir -1.28 -2.00 -4.46; Ir 4.68 -1.95 -0.22; Ir -1.28 2.20 -4.46; Ir 4.68 2.15 -0.38; Ir 1.71 -2.01 -4.47; O -2.76 1.20 4.24; Al -3.05 4.21 0.46; Al -2.79 0.11 -4.42; Ir 3.19 -4.15 0.21; O -1.03 -0.57 5.14; Ir 4.70 0.10 -2.39; Ir 1.71 2.22 -4.47; O -3.34 -3.69 2.24; Al 3.19 0.10 -4.43; O -0.52 -3.09 4.49; Si 0.17 -4.32 3.72; Al -5.73 -0.07 0.34; O 1.37 3.52 4.62; Si -0.55 -2.01 5.68; Si 1.90 2.20 5.40; Al 0.22 4.34 -4.40; Al 6.20 0.14 -0.21; O 4.10 -0.49 4.66; O 4.42 2.98 3.25; O -6.02 0.47 2.18; Al -5.79 2.21 1.71; Ir -4.28 -2.03 -4.48; Ir -4.31 4.33 -2.38; Si -2.94 2.34 5.38; Al -5.78 -2.00 -2.39; Ir -4.29 2.22 -4.47; O 0.91 -1.83 6.29; Al -5.79 2.21 -2.32; Ir -1.28 0.11 -6.53; Ir 4.69 -4.12 -2.37; Ir 1.72 0.10 -6.54; Al -2.77 4.33 -4.42; Ir 4.70 -2.01 -4.49; Ir 4.69 2.21 -4.49; O -1.56 2.58 6.17; Al 6.15 -2.02 -2.30; Al 0.22 -2.00 -6.59; O 4.61 -3.01 4.17; O -3.40 3.73 4.71; O 0.90 1.80 6.62; O -5.36 3.21 3.02; Al 0.23 2.23 -6.57; Si -4.31 -4.16 3.51; Al 3.20 4.34 -4.42; Al 6.46 -2.03 1.75; Al 6.19 2.23 -2.38; O -5.12 -2.88 4.04; Al -5.87 -4.10 -0.22; Si 4.52 -1.89 5.36; Al -5.77 0.10 -4.44; O 3.36 2.50 6.01; Al 6.02 4.21 0.32; Al -2.77 -2.01 -6.57; O -1.59 -2.52 6.81; O -4.00 -1.63 6.11; Al -2.77 2.23 -6.58; O 6.15 -3.75 2.19; O -5.90 -0.48 4.66; Ir -7.29 -2.00 -0.35; Si -0.52 2.09 7.30; Al 3.22 -2.00 -6.60; Al 6.19 0.10 -4.44; Ir -7.30 2.25 -0.31; Ir -7.27 0.11 -2.40; Al 3.20 2.22 -6.61; O 6.98 -1.10 3.09; O 3.46 -2.39 6.48; Si -5.36 -1.87 5.28; Si -6.92 0.01 3.51; Si 5.41 -4.28 3.58; Ir -4.28 0.11 -6.54; O -4.04 1.86 6.47; Si 2.08 -2.22 7.31; Ir -1.27 4.34 -6.52; Ir 1.71 4.35 -6.55; Ir 4.71 0.11 -6.58; O -1.05 0.75 8.04; Si -3.08 -2.16 7.32; O 7.31 1.34 4.03; Al -5.79 4.34 -4.43; Si 4.52 2.03 7.03; Al 0.21 0.12 -8.62; O 5.97 -1.71 6.04; Ir -7.30 -4.12 -2.41; O 2.21 -1.02 8.39; Al 6.17 4.34 -4.45; O 5.91 1.79 6.25; O 4.12 0.63 7.74; Ir -7.29 -2.01 -4.49; Ir -7.28 2.21 -4.49; O 6.56 3.77 4.63; Ir -4.28 4.33 -6.54; Ir -1.27 -2.01 -8.66; Ir -1.26 2.25 -8.60; Al -5.77 -2.01 -6.59; O 1.67 -3.57 8.11; O -0.39 3.26 8.40; O -2.98 -1.01 8.46; Ir 1.71 -1.98 -8.65; Al -5.79 2.23 -6.59; Al -2.76 0.09 -8.65; Ir 1.73 2.22 -8.66; Si 7.05 2.36 5.26; Ir 4.71 4.32 -6.57; Si -5.49 2.04 7.16; Al 6.19 -2.01 -6.61; O -6.54 2.59 6.08; Al 3.24 0.07 -8.75; Al 6.21 2.22 -6.61; Si -2.02 0.08 9.13; O -6.47 -2.47 6.29; O -3.73 -3.47 7.98; Si 3.23 0.08 8.96; Al 0.24 4.33 -8.70; O -5.94 0.61 7.75; Ir -7.27 0.09 -6.57; Ir -4.27 -2.00 -8.63; Ir -4.27 2.22 -8.65; O 4.68 3.16 8.17; O 2.41 1.30 9.61; Al -2.77 4.35 -8.62; Ir 4.73 -2.02 -8.66; Si 0.60 -4.19 9.15; Ir 4.72 2.21 -8.69; Al 3.20 4.35 -8.63; Si 7.09 -2.27 7.05; O -0.36 -3.05 9.79; O -2.99 1.18 9.81; O -1.11 -0.61 10.28; Al -5.75 0.11 -8.67; O -5.42 3.07 8.41; Ir -1.23 0.36 -10.61; Al 6.24 0.10 -8.71; Ir -7.28 4.35 -6.57; Ir 1.60 0.27 -10.64; O 6.67 -3.70 7.67; O 4.15 -0.60 10.09; O 1.33 3.52 10.36; O 4.88 -2.98 9.44; Si -4.62 -4.19 9.11; O 7.24 -1.22 8.26; Al 0.15 -2.01 -10.89; Si -0.66 -1.98 10.95; Si 1.76 2.05 10.87; Si -6.88 -0.01 8.90; Al -5.75 4.32 -8.68; Si 5.68 -4.23 8.84; Al -2.79 2.26 -10.77; Ir -4.22 0.22 -10.63; Al 3.25 2.11 -10.82; O -3.63 3.69 10.26; Ir -7.27 -2.03 -8.69; Ir -7.27 2.23 -8.66; O 0.53 1.22 11.47; Al 6.21 4.32 -8.77; Ir -1.32 4.47 -10.63; Si -3.19 2.30 10.93; Si 4.27 -2.11 10.65; Ir 1.79 4.55 -10.63; Ir 4.83 0.18 -10.70; O -5.64 -3.16 9.82; O -5.97 -0.57 10.12; O 2.90 -2.74 11.14; Al -0.02 2.43 -11.59; O 7.10 1.11 9.49; Al -2.81 -1.85 -11.43; Al 2.86 -1.82 -11.62; O -1.83 2.46 11.81; O 0.58 -2.04 12.05; Ir -4.17 4.58 -10.63; O -1.78 -2.44 12.08; Ir 4.57 4.55 -10.65; Al -5.79 -1.96 -10.85; O 6.52 3.57 10.03; Si -5.77 -1.96 10.90; O 2.78 2.22 12.15; O -4.39 -1.87 11.78; Ir -7.13 0.35 -10.66; Al 6.25 -2.09 -11.01; Si 6.76 2.12 10.71; Al -5.51 2.32 -11.41; Al 6.17 2.33 -11.08; O 5.51 1.62 11.57; O -4.30 1.85 12.08; O 5.22 -2.02 11.99; Ir -7.14 4.40 -10.70; O -6.96 2.30 11.75; O -6.95 -2.21 11.99"}, "notes_on_the_results": {"doubts": ["In r²SCAN, at the interface, the cell without the guest is magnetic, which may be an artefact."]}, "run_times": ["relaxations with the learned potential PET-MAD, which propose the guest's sites, 3 runs (128 to 228 atoms): 42 to 1,203 s each on 16 vCPUs (AMD EPYC).", "r²SCAN relaxation, 3 runs (128 atoms): 139 to 423 s each on 8 vCPUs (AMD EPYC, Intel Xeon).", "r²SCAN single point, with a search for lower electronic states, in the DFT code (128 atoms): 34 s on one H200.", "r²SCAN single point, with a search for lower electronic states, in the DFT code, 2 runs (128 atoms): 260 to 643 s each on 16 vCPUs (AMD EPYC, Intel Xeon).", "PBEsol stresses of the perfect crystal, for its lattice, in the DFT code (2 atoms): 8 s on 16 vCPUs (AMD EPYC).", "PBEsol single point, with a search for lower electronic states, in the DFT code, 2 runs (128 atoms): 143 to 184 s each on 16 vCPUs (AMD EPYC).", "RPBE stresses of the perfect crystal, for its lattice, in the DFT code (2 atoms): 8 s on 16 vCPUs (AMD EPYC).", "RPBE single point, with a search for lower electronic states, in the DFT code (128 atoms): 141 s on 16 vCPUs (AMD EPYC).", "RPBE single point, with a search for lower electronic states, in the DFT code (128 atoms): 27 s on one H200.", "r²SCAN relaxation, 2 runs (228 atoms): 25 to 26 s each on one H100.", "r²SCAN relaxation, 10 runs (228 atoms): 266 to 2,001 s each on 16 vCPUs (AMD EPYC, Intel Xeon, Intel Xeon Platinum 8375C).", "r²SCAN single point, with a search for lower electronic states, in the DFT code, 4 runs (228 atoms): 132 to 341 s each on one H100.", "r²SCAN single point, with a search for lower electronic states, in the DFT code, 4 runs (228 atoms): 514 to 1,860 s each on 32 vCPUs (AMD EPYC, Intel Xeon).", "PBEsol single point, with a search for lower electronic states, in the DFT code (228 atoms): 276 s on 32 vCPUs (AMD EPYC).", "PBEsol single point, with a search for lower electronic states, in the DFT code, 4 runs (228 atoms): 33 to 50 s each on one H100.", "RPBE single point, with a search for lower electronic states, in the DFT code (228 atoms): 384 s on 32 vCPUs (AMD EPYC).", "RPBE single point, with a search for lower electronic states, in the DFT code, 4 runs (228 atoms): 39 to 67 s each on one H100."]}